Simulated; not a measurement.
{"step": "SiF2I* → SiFI* + F*", "face": "C54-TiSi₂(111)", "about": "Part of a network of reactions for the thermal atomic layer deposition of TiSi2 on itself. The slab was cut from the crystal at rev-vdW-DF2's lattice (a = 4.805, b = 8.267, c = 8.541 Å), and is 6.9 Å thick, with its lowest 42% of atoms held and Si outermost. In rev-vdW-DF2 it had the lowest surface energy of 26 endings of 9 low-index faces that aren't polar, each in its smallest cell, at chemical potentials midway between those of the film's equilibria with its two neighbouring solids. In rev-vdW-DF2's tests of this slab with Cl, CO and an adatom, a finer k-mesh than the energies' moved an energy of adsorption by up to 0.01 eV (1.1%), a wider cell (where the site was the same) by 0.006 eV (0.5%), and more held layers by 0.04 eV (3.5%), where the percentages are of those energies' mean size. The film is taken to be this form of the crystal, though it may grow in another, or be amorphous.", "method": "Plane-wave PAW DFT in our DFT code. rev-vdW-DF2 made the structures and vibrations, from starts that learned potentials proposed, and r²SCAN+rVV10, optB88-vdW and RPBE are single points on those structures. optB88-vdW is close kin to rev-vdW-DF2, so their agreement shows little, and RPBE has no dispersion, so it binds large fragments too weakly. A star marks what is adsorbed. Each fragment is alone in its cell on a clean face, where a film that grows is crowded and rough. Energies are electronic, with no zero-point energy unless they say so. The slab is Ti24Si48, with its lowest 30 atoms held, in a cell of 1.36 nm² by 22.5 Å, with a dipole correction. Its k-mesh is 2×2 shifted for structures and 3×3 for energies, which are extrapolated from a Gaussian smearing of 0.2 eV. Each energy had a search for lower electronic states. rev-vdW-DF2's also tested for a magnet, and the other methods have spin only where it found one. Wavenumbers are with the slab held still, so by the reduced mass the stretch of a bond to one of its atoms is too low, by up to about half where that atom is much the lighter. Reactants and products are each at their lowest found, and apart, from runs that aren't among those timed here. Atoms count as bonded within 1.22 times the sum of their covalent radii plus 0.1 Å, and hollows of different stacking aren't told apart.", "search": "The learned potential PET-MAD began 18 scans and 40 guesses with the bonds half made, and refined the lowest, which it also tried at 24 other places. Another learned potential climbed from 32 copies of the lowest tops. DFT tried 3 of the lowest paths, and a lower one may exist. Moves between sites and conformers are taken to be faster than the step. One calculator jumped between all these structures, which is the likely cause of any warning on its trajectory's energy.", "known_errors": ["Against 15 barriers of small molecules on Ru, Rh, Ir and NiAl, derived from measurements (three are those of functionals that match molecular beams, one of them RPBE), the mean absolute error was 0.41 eV (46% of the mean size) in rev-vdW-DF2, 0.50 (55%) in r²SCAN+rVV10, 0.35 (39%) in optB88-vdW and 0.16 (18%) in RPBE. On average rev-vdW-DF2 put the 7 from the gas 0.56 eV (77%) too low, the 5 splittings on the surface 0.29 eV (31%) too low and the 3 recombinations 0.28 eV (22%) too high. In rev-vdW-DF2, 29 differences between them of over 0.2 eV (0.87 on average) were 58% off, and 86% had the right sign. So rev-vdW-DF2 missed our pass mark (0.2 eV and 25%, with differences under 50% off and 85% right in sign). RPBE met it. Trends between faces are barely tested. No measured case had a halogen, a precursor or a large ligand, or was on Mo or a silicide.", "A random 162 steps were searched again on PET-MAD alone, about three times as hard and from another seed. In rev-vdW-DF2 its top was over 0.1 eV lower (about 14% of a typical barrier) in 24, and that much higher in 11. Only 10 of the lower ones were converged saddles that lead to the products, and those were at most 0.5 eV lower.", "As a test of the program alone, VASP made r²SCAN+rVV10 single points on the same structures for 1099 steps of smaller fragments without spin. Its barriers differed from our DFT code's by a mean 0.004 eV (0.6% of their mean size), and by at most 0.03."], "outcome": "The top is a saddle that was converged on DFT's forces, with a negative curvature along its mode. DFT relaxations from its two sides gave the structures before and after it. Those could stop at 0.05 eV/Å, so either may be a shelf and no true minimum.", "top_above_the_reactants_eV": {"rev-vdW-DF2": 0.5, "r²SCAN+rVV10": 0.56, "optB88-vdW": 0.51, "RPBE": 0.5, "range": "0.06 eV, 12% of their mean size (0.06 eV without RPBE)"}, "reaction_energy_eV": {"rev-vdW-DF2": 0.39, "r²SCAN+rVV10": 0.46, "optB88-vdW": 0.4, "RPBE": 0.33, "range": "0.13 eV, 33% of their mean size (0.07 eV without RPBE)", "signs": "agree"}, "rates": {"about": "By transition-state theory, at kT/h over the highest in free energy of the top and the two sides, with no tunnelling, diffusion or count of equivalent paths. Where two fragments meet, a constant is per site, and is to be multiplied by both coverages. The adsorbate's atoms vibrate harmonically on a rigid slab, with imaginary modes and those under 50 cm⁻¹ raised to that, which understates the entropy of what is loosely bound.", "°C": [200, 300, 400], "forward": {"rev-vdW-DF2_zero_point_change_to_the_top_eV": -0.02, "rev-vdW-DF2_prefactor_over_the_top_at_300_°C_per_s": "2.6e+12", "log10_rate_constant_per_s": {"rev-vdW-DF2": [7.3, 8.2, 8.9], "r²SCAN+rVV10": [6.6, 7.7, 8.4], "optB88-vdW": [7.2, 8.2, 8.8], "RPBE": [7.3, 8.2, 8.9], "range": [0.7, 0.5, 0.5], "range_without_RPBE": [0.7, 0.5, 0.5]}}, "backward": {"rev-vdW-DF2_zero_point_change_to_the_top_eV": -0.01, "rev-vdW-DF2_prefactor_over_the_top_at_300_°C_per_s": "1.3e+12", "log10_rate_constant_per_s": {"rev-vdW-DF2": [11.0, 11.2, 11.4], "r²SCAN+rVV10": [11.0, 11.2, 11.4], "optB88-vdW": [11.1, 11.2, 11.4], "RPBE": [10.4, 10.7, 10.9], "range": [0.7, 0.5, 0.5], "range_without_RPBE": [0.1, 0.0, 0.0]}}}, "in_rev-vdW-DF2": {"apart": {"SiF2I*": "Si to 1 Si and 1 Ti; I to 1 Si", "F*": "F to 1 Si", "SiFI*": "Si to 2 Si and 1 Ti"}, "along_the_path": {"before": {"eV_against_the_top_on_the_structures_mesh": -0.49, "parting_F1–Si2_Å": 1.62, "bonded": "Si to 1 Si and 1 Ti; I to 1 Si"}, "top": {"eV_against_the_top_on_the_structures_mesh": 0.0, "parting_F1–Si2_Å": 2.23, "bonded": "F to 1 Si; Si to 2 Si and 1 Ti"}, "after": {"eV_against_the_top_on_the_structures_mesh": -0.08, "parting_F1–Si2_Å": 3.0, "bonded": "F to 1 Si; Si to 1 Si and 1 Ti"}}, "at_the_top": {"bonds_to_the_slab_Å": {"F1–Si(s)": [1.74], "Si2–Ti(s)": [2.46], "Si2–Si(s)": [2.73, 2.85]}, "own_bonds_Å": {"F1–Si2": 2.23, "Si2–F3": 1.61, "Si2–I4": 2.48}, "bader_charge_e": -0.87, "bader_charges_e": {"F1": -0.88, "Si2": 1.31, "F3": -0.86, "I4": -0.45}, "work_function_eV": {"clean": 4.68, "with_it": 5.02}, "d_band_centre_of_the_bonded_atoms_when_clean_eV": 1.13, "largest_move_of_a_slab_atom_Å": 0.26, "wavenumbers_cm-1": "141i 24 27 68 93 145 172 195 239 391 463 810", "structure_Å": "F1 0.00 0.00 1.82; Si2 -1.40 -1.69 1.45; F3 -2.42 -0.93 2.44; I4 -0.38 -3.36 2.98; Si(s) -0.14 0.51 0.17; Ti(s) -1.47 -1.49 -1.00; Si(s) -3.13 -3.22 -0.01"}}, "run_times": ["a search for a fragment's poses with the learned potential PET-MAD (76 atoms): 409 s on 16 vCPUs (AMD EPYC).", "a search for a step's saddles with the learned potential PET-MAD (76 atoms): 552 s on 16 vCPUs (Intel Xeon).", "rev-vdW-DF2 search for a saddle and its ends in our DFT code, with the learned potential PET-MAD choosing the steps (76 atoms): 1,040 s on 16 vCPUs (AMD EPYC).", "rev-vdW-DF2 relaxation of a slab in our DFT code (72 atoms): 25 s on 16 vCPUs (AMD EPYC).", "rev-vdW-DF2 single point on a slab in our DFT code, with a search for lower electronic states, 3 runs (72 to 76 atoms): 15 to 176 s each on 16 vCPUs (AMD EPYC).", "r²SCAN+rVV10 single point on a slab in our DFT code, with a search for lower electronic states, 2 runs (72 to 76 atoms): 68 to 110 s each on 16 vCPUs (AMD EPYC).", "optB88-vdW single point on a slab in our DFT code, with a search for lower electronic states, 2 runs (72 to 76 atoms): 23 to 47 s each on 16 vCPUs (AMD EPYC).", "RPBE single point on a slab in our DFT code, with a search for lower electronic states, 2 runs (72 to 76 atoms): 28 to 31 s each on 16 vCPUs (AMD EPYC).", "searches for saddles and their ends with a learned potential, and not DFT (76 atoms): 12 s on one shared H100.", "rev-vdW-DF2 force constants of an adsorbate by finite differences in our DFT code (76 atoms): 270 s on 16 vCPUs (AMD EPYC)."]}